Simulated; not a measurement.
{"step": "Al(N(CH3)2)2* + ScCl3* → Al(N(CH3)2)2Cl* + ScCl2*", "face": "Al₃Sc(111)", "about": "Part of a network of reactions for the thermal atomic layer deposition of Al3Sc on itself. The slab was cut from the crystal at rev-vdW-DF2's lattice (a = 4.094 Å), and is 7.3 Å thick, with its lowest 50% of atoms held and Al and Sc outermost. In rev-vdW-DF2 it had the lowest surface energy of 9 endings of 5 low-index faces that aren't polar, each in its smallest cell, at chemical potentials midway between those of the film's equilibria with its two neighbouring solids. In rev-vdW-DF2's tests of this slab with Cl, CO and an adatom, a finer k-mesh than the energies' moved an energy of adsorption by up to 0.03 eV (2.3%), a wider cell (where the site was the same) by 0.04 eV (2.8%), and more held layers by 0.11 eV (7.6%), where the percentages are of those energies' mean size.", "method": "Plane-wave PAW DFT in our DFT code. rev-vdW-DF2 made the structures and vibrations, from starts that learned potentials proposed, and r²SCAN+rVV10, optB88-vdW and RPBE are single points on those structures. optB88-vdW is close kin to rev-vdW-DF2, so their agreement shows little, and RPBE has no dispersion, so it binds large fragments too weakly. A star marks what is adsorbed. Each fragment is alone in its cell on a clean face, where a film that grows is crowded and rough. Energies are electronic, with no zero-point energy unless they say so. The slab is Al84Sc28, with its lowest 56 atoms held, in a cell of 2.03 nm² by 25 Å, with a dipole correction. Its k-mesh is 2×2 shifted for structures and 2×2 shifted for energies, which are extrapolated from a Gaussian smearing of 0.2 eV. Each energy had a search for lower electronic states. rev-vdW-DF2's also tested for a magnet, and the other methods have spin only where it found one. Wavenumbers are with the slab held still, so by the reduced mass the stretch of a bond to one of its atoms is too low, by up to about half where that atom is much the lighter. Reactants and products are each at their lowest found, and apart, from runs that aren't among those timed here. For a metal complex that any cycle doses, a whole silane, H2, O2, O3 and N2O, that is only among the forms in which it lands from the gas. Atoms count as bonded within 1.22 times the sum of their covalent radii plus 0.1 Å, and hollows of different stacking aren't told apart.", "search": "The learned potential PET-MAD began 18 scans and 40 guesses with the bonds half made, and refined the lowest, which it also tried at 24 other places. Another learned potential climbed from 32 copies of the lowest tops. DFT tried 3 of the lowest paths, and a lower one may exist. Moves between sites and conformers are taken to be faster than the step. One calculator jumped between all these structures, which is the likely cause of any warning on its trajectory's energy.", "known_errors": ["Against 15 barriers of small molecules on Ru, Rh, Ir and NiAl, derived from measurements (three are those of functionals that match molecular beams, one of them RPBE), the mean absolute error was 0.41 eV (46% of the mean size) in rev-vdW-DF2, 0.50 (55%) in r²SCAN+rVV10, 0.35 (39%) in optB88-vdW and 0.16 (18%) in RPBE. On average rev-vdW-DF2 put the 7 from the gas 0.56 eV (77%) too low, the 5 splittings on the surface 0.29 eV (31%) too low and the 3 recombinations 0.28 eV (22%) too high. In rev-vdW-DF2, 29 differences between them of over 0.2 eV (0.87 on average) were 58% off, and 86% had the right sign. So rev-vdW-DF2 missed our pass mark (0.2 eV and 25%, with differences under 50% off and 85% right in sign). RPBE met it. Trends between faces are barely tested. No measured case had a halogen, a precursor or a large ligand, or was on Mo or a silicide.", "In all 26 whole reactions that were checked against tabulated enthalpies (of metal halides, carbonyls and RuO₄), all four methods put the way from the gaseous precursor to the film too far uphill, by a mean 1.6 to 1.9 eV a molecule (47% to 57% of the mean size). Their spread doesn't show this error, and how it's shared among the steps is unknown.", "A random 162 steps were searched again on PET-MAD alone, about three times as hard and from another seed. In rev-vdW-DF2 its top was over 0.1 eV lower (about 14% of a typical barrier) in 24, and that much higher in 11. Only 10 of the lower ones were converged saddles that lead to the products, and those were at most 0.5 eV lower.", "As a test of the program alone, VASP made r²SCAN+rVV10 single points on the same structures for 1099 steps of smaller fragments without spin. Its barriers differed from our DFT code's by a mean 0.004 eV (0.6% of their mean size), and by at most 0.03."], "outcome": "The top is a saddle that was converged on DFT's forces, with a negative curvature along its mode. DFT relaxations from its two sides gave the structures before and after it. Those could stop at 0.05 eV/Å, so either may be a shelf and no true minimum.", "top_above_the_reactants_eV": {"rev-vdW-DF2": 0.95, "r²SCAN+rVV10": 1.02, "optB88-vdW": 0.9, "RPBE": 1.11, "range": "0.21 eV, 21% of their mean size (0.12 eV without RPBE)"}, "reaction_energy_eV": {"rev-vdW-DF2": 0.58, "r²SCAN+rVV10": 0.56, "optB88-vdW": 0.57, "RPBE": 0.85, "range": "0.29 eV, 45% of their mean size (0.02 eV without RPBE)", "signs": "agree"}, "rates": {"about": "By transition-state theory, at kT/h over the highest in free energy of the top and the two sides, with no tunnelling, diffusion or count of equivalent paths. Where two fragments meet, a constant is per site, and is to be multiplied by both coverages. The adsorbate's atoms vibrate harmonically on a rigid slab, with imaginary modes and those under 50 cm⁻¹ raised to that, which understates the entropy of what is loosely bound.", "°C": [200, 300, 400], "forward": {"rev-vdW-DF2_zero_point_change_to_the_top_eV": 0.0, "rev-vdW-DF2_prefactor_over_the_top_at_300_°C_per_s": "1.1e+12", "log10_rate_constant_per_s": {"rev-vdW-DF2": [1.9, 3.7, 4.9], "r²SCAN+rVV10": [1.2, 3.1, 4.5], "optB88-vdW": [2.4, 4.1, 5.3], "RPBE": [0.3, 2.3, 3.8], "range": [2.1, 1.8, 1.5], "range_without_RPBE": [1.2, 1.0, 0.8]}}, "backward": {"rev-vdW-DF2_zero_point_change_to_the_top_eV": -0.05, "rev-vdW-DF2_prefactor_over_the_top_at_300_°C_per_s": "2.5e+13", "log10_rate_constant_per_s": {"rev-vdW-DF2": [9.9, 10.6, 11.0], "r²SCAN+rVV10": [9.0, 9.8, 10.4], "optB88-vdW": [10.3, 10.9, 11.4], "RPBE": [11.2, 11.6, 11.9], "range": [2.2, 1.8, 1.5], "range_without_RPBE": [1.3, 1.1, 1.0]}}}, "in_rev-vdW-DF2": {"apart": {"Al(N(CH3)2)2*": "Al to 2 Al and 1 Sc; N to 1 Sc", "ScCl3*": "Sc to 3 Al; Cl to 1 Sc (×3)", "Al(N(CH3)2)2Cl*": "Al to 2 Al and 1 Sc; N to 1 Sc; N to 1 Al", "ScCl2*": "Sc to 3 Al and 2 Sc; Cl to 1 Sc (×2)"}, "along_the_path": {"before": {"eV_against_the_top_on_the_structures_mesh": -0.63, "parting_Sc20–Cl23_Å": 2.47, "forming_Al1–Cl23_Å": 3.7, "bonded": "Al to 3 Al and 1 Sc; N to 1 Al; Sc to 3 Al and 1 Sc; Cl to 1 Sc (×3)"}, "top": {"eV_against_the_top_on_the_structures_mesh": 0.0, "parting_Sc20–Cl23_Å": 3.35, "forming_Al1–Cl23_Å": 2.37, "bonded": "Al to 2 Al; N to 1 Al; Sc to 3 Al and 1 Sc; Cl to 1 Sc (×3)"}, "after": {"eV_against_the_top_on_the_structures_mesh": -0.07, "parting_Sc20–Cl23_Å": 4.44, "forming_Al1–Cl23_Å": 2.28, "bonded": "Al to 2 Al; N to 1 Al; Sc to 3 Al and 2 Sc; Cl to 1 Sc (×3)"}}, "at_the_top": {"bonds_to_the_slab_Å": {"Al1–Al(s)": [2.56, 3.14], "N15–Al(s)": [2.11], "Sc20–Al(s)": [2.81, 2.84, 2.87], "Sc20–Sc(s)": [3.65], "Cl21–Sc(s)": [2.64], "Cl22–Sc(s)": [2.65], "Cl23–Sc(s)": [2.7]}, "own_bonds_Å": {"Al1–N6": 1.81, "C2–N6": 1.45, "N6–C7": 1.45, "Al1–N15": 1.98, "C11–N15": 1.48, "N15–C16": 1.49, "Sc20–Cl21": 2.46, "Sc20–Cl22": 2.46, "Al1–Cl23": 2.37}, "bader_charge_e": "not given, as its basins were doubtful", "work_function_eV": {"clean": 4.43, "with_it": 4.14}, "d_band_centre_of_the_bonded_atoms_when_clean_eV": 1.96, "largest_move_of_a_slab_atom_Å": 0.59, "wavenumbers_cm-1": "43i 37 55 57 63 78 86 90 92 106 121 142 142 150 159 172 188 194 196 220 225 235 245 275 277 278 300 320 341 374 439 488 611 870 965 1008 1049 1069 1074 1081 1119 1131 1150 1195 1248 1382 1383 1388 1410 1415 1417 1431 1433 1435 1445 1450 1466 2831 2852 2864 2881 2884 2894 2904 2937 2964 2987 2999 3006", "structure_Å": "Al1 0.00 0.00 2.30; C2 -1.49 -2.16 3.40; H3 -1.21 -3.23 3.37; H4 -2.20 -2.03 4.25; H5 -2.06 -1.96 2.47; N6 -0.33 -1.30 3.52; C7 0.42 -1.60 4.72; H8 1.30 -0.96 4.82; H9 -0.20 -1.45 5.63; H10 0.76 -2.66 4.73; C11 -0.68 2.73 3.11; H12 -1.40 3.58 3.06; H13 -0.43 2.57 4.18; H14 0.24 3.03 2.58; N15 -1.26 1.51 2.51; C16 -2.42 1.11 3.36; H17 -3.16 1.93 3.40; H18 -2.10 0.87 4.38; H19 -2.92 0.23 2.93; Sc20 3.81 -2.48 1.95; Cl21 2.23 -4.23 2.63; Cl22 6.15 -2.78 2.65; Cl23 2.30 0.41 2.71; Al(s) -1.97 1.70 0.54; Al(s) -0.03 -0.26 -0.25; Sc(s) 1.72 -4.84 0.11; Al(s) 2.09 -2.04 -0.26; Al(s) 4.97 -0.96 -0.19; Al(s) 4.43 -4.08 -0.26; Sc(s) 7.02 -2.97 0.14; Sc(s) 2.71 0.75 0.07"}}, "notes": ["Whatever has over nine atoms other than H is in a wider cell than the rest. Each energy is taken against its own cell's clean slab."], "run_times": ["a search for a fragment's poses with the learned potential PET-MAD (131 atoms): 1,043 s on 16 vCPUs (AMD EPYC).", "a search for a step's saddles with the learned potential PET-MAD (135 atoms): 2,462 s on 16 vCPUs (AMD EPYC).", "rev-vdW-DF2 search for a saddle and its ends in our DFT code, with the learned potential PET-MAD choosing the steps, 2 runs (135 atoms): 1,216 to 1,866 s each on 16 vCPUs (AMD EPYC, Intel Xeon).", "rev-vdW-DF2 relaxation of a slab in our DFT code (112 atoms): 53 s on 16 vCPUs (AMD EPYC).", "rev-vdW-DF2 single point on a slab in our DFT code, with a search for lower electronic states, 3 runs (112 to 135 atoms): 30 to 324 s each on 16 vCPUs (AMD EPYC).", "r²SCAN+rVV10 single point on a slab in our DFT code, with a search for lower electronic states, 2 runs (112 to 135 atoms): 126 to 171 s each on 16 vCPUs (AMD EPYC).", "optB88-vdW single point on a slab in our DFT code, with a search for lower electronic states, 2 runs (112 to 135 atoms): 43 to 53 s each on 16 vCPUs (AMD EPYC).", "RPBE single point on a slab in our DFT code, with a search for lower electronic states, 2 runs (112 to 135 atoms): 31 to 41 s each on 16 vCPUs (AMD EPYC, Intel Xeon).", "searches for saddles and their ends with a learned potential, and not DFT (135 atoms): 29 s on one shared H100.", "rev-vdW-DF2 force constants of an adsorbate by finite differences in our DFT code, 4 runs (135 atoms): 783 to 2,898 s each on 16 vCPUs (AMD EPYC, Intel Xeon)."]}